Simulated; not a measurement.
{"material": "amorphous La₃₁Te₆₉ oxide", "nominal_atomic_percent": {"La": 10.9, "O": 64.85, "Te": 24.25}, "how_its_cells_were_made": "The learned potential PET-MAD-S 1.6 cooled 6 melts of about 99 atoms (starting temperature 3300 to 3700 K) at 73 to 82 K/ps, with its pressure corrected to DFT's, to 45% of their starting temperature, and then to 300 K in a few ps. VASP, in r²SCAN+rVV10 without spin, then relaxed each glass's atoms and volume at 0 K. Springs kept the hot anions from pairing. So fast a quench leaves more disorder than a real glass has, and the composition may really crystallise or unmix.", "cell": "Number 3 of 6. One cell's values scatter about the glass's.", "atoms_in_the_cell": {"La": 10, "O": 63, "Te": 24}, "structure": {"method": "A learned potential's quench, last relaxed in r²SCAN+rVV10 by our DFT code.", "cubic_cell_side_angstrom": 11.667, "positions_angstrom": {"La": [[2.4, 5.33, 10.98], [10.33, 5.72, 5.19], [5.96, 10.86, 0.62], [0.87, 3.5, 7.92], [9.58, 10.14, 6.27], [1.72, 10.93, 7.62], [2.32, 6.95, 5.05], [5.14, 4.48, 4.41], [6.04, 10.05, 7.94], [7.68, 7.67, 10.42]], "O": [[1.53, 8.42, 7.16], [6.14, 11.13, 5.31], [7.39, 1.25, 1.28], [1.04, 7.3, 11.12], [2.3, 5.2, 1.66], [2.61, 9.2, 4.36], [10.39, 7.79, 6.65], [9.99, 2.13, 2.39], [5.54, 8.82, 10.26], [1.7, 8.65, 1.61], [7.47, 10.59, 2.66], [3.81, 7.19, 0.3], [9.25, 3.91, 6.68], [6.21, 7.41, 7.83], [8.16, 9.54, 0.16], [0.43, 1.34, 0.55], [1.15, 10.29, 10.83], [10.45, 3.04, 9.17], [11.39, 4.06, 0.91], [9.99, 0.91, 5.48], [1.69, 3.13, 10.37], [4.9, 1.59, 11.49], [7.78, 2.57, 8.52], [0.16, 5.27, 9.57], [0.27, 7.94, 4.28], [5.12, 2.05, 4.6], [9.21, 6.27, 3.1], [6.32, 3.84, 6.41], [5.68, 8.67, 1.75], [10.86, 9.11, 1.07], [4.56, 0.11, 2.45], [4.67, 9.01, 6.09], [5.98, 11.63, 9.8], [10.14, 6.81, 11.49], [3.7, 9.94, 8.69], [7.52, 6.28, 0.65], [2.82, 4.33, 4.32], [0.54, 5.55, 3.72], [11.49, 3.42, 5.39], [7.61, 8.91, 6.12], [6.94, 4.68, 2.96], [9.68, 11.25, 1.73], [7.94, 6.06, 6.12], [0.59, 5.86, 6.86], [4.42, 3.05, 2.21], [4.23, 6.88, 3.5], [9.3, 0.54, 9.82], [10.06, 9.81, 3.94], [4.23, 5.94, 6.34], [3.66, 10.18, 0.09], [3.57, 6.79, 9.11], [0.34, 10.54, 5.65], [1.0, 1.39, 6.6], [8.58, 9.5, 9.06], [5.29, 0.91, 7.38], [3.46, 11.55, 4.95], [3.38, 1.15, 9.12], [3.03, 4.32, 8.3], [4.58, 4.31, 11.24], [9.14, 6.14, 9.14], [7.85, 0.01, 7.21], [0.79, 0.91, 9.23], [11.0, 10.37, 8.3]], "Te": [[3.63, 8.72, 10.18], [1.49, 4.15, 2.95], [1.9, 10.37, 0.85], [10.01, 10.41, 9.91], [8.4, 5.14, 1.88], [7.71, 4.53, 7.5], [5.21, 1.6, 9.32], [8.97, 9.4, 1.95], [5.54, 3.17, 0.69], [9.45, 1.74, 8.24], [11.65, 1.58, 5.01], [8.43, 0.71, 2.72], [4.5, 5.46, 8.14], [0.37, 9.75, 3.93], [1.91, 1.32, 10.65], [6.68, 1.07, 6.04], [3.73, 1.32, 3.57], [6.53, 7.42, 5.97], [5.01, 6.94, 1.73], [10.16, 5.18, 10.4], [0.11, 7.43, 7.88], [4.4, 9.9, 4.43], [10.56, 2.42, 0.59], [0.11, 7.41, 1.04]]}}, "density": {"method": "The volume that VASP's r²SCAN+rVV10 gave after the learned potential's quench.", "known_error": "It was 4% from the measured density (root mean square) in 45 oxide glasses and dense films.", "g_per_cm3": 5.71}, "thermal_conductivity": {"method": "Calculated by the harmonic theory of Allen and Feldman, in r²SCAN+rVV10 without spin, by our plane-wave PAW DFT code. That relaxed the cell's atoms again at its volume, to 0.003 eV/Å, and found its force constants by perturbation theory, at 500 eV and Γ. They were interpolated to 4×4×4 wavevectors, with the long-ranged forces of the Born charges. A mode's diffusivity sums its couplings to the others by the heat flux, and we gave that sum's delta function a Gaussian's standard deviation of 0.85 meV, which is four spacings of the lower half of the modes. The modes have Bose–Einstein statistics, and the structure is frozen at every temperature. Anharmonicity, the long free paths of sound waves, any electrons' heat and a film's interfaces are left out.", "known_error": "It usually reads low, and it failed its check on films. For about 55 bulk oxide glasses at room temperature, it gave a median 0.8 of the measured value, and 0.65 to 1.1 for eight in ten. About a quarter of those were measured as diffusivities, which we multiplied by our own heat capacities. For 19 oxide and nitride films the median was 0.8 too, but that range was 0.5 to 1.6, and it predicted the changes between one laboratory's films no better than assuming none. In–Zn and In–Ga–Zn oxides read 0.45 to 0.75, and no oxide of Hf or Zr could be checked. Other temperatures are nearly unchecked, and the cold values can be much lower still, as Si₃N₄'s was at 100 K.", "at_300_k_w_per_m_k": 0.513, "along_x_y_and_z_at_300_k_w_per_m_k": [0.535, 0.546, 0.458], "by_temperature_w_per_m_k": {"100 K": 0.322, "150 K": 0.4, "200 K": 0.451, "250 K": 0.487, "300 K": 0.513, "400 K": 0.546, "500 K": 0.564, "600 K": 0.575}}, "dielectric_response": {"method": "Perturbation theory in r²SCAN+rVV10 by our DFT code, on a shifted 2×2×2 mesh, with the ions' part from the harmonic modes at Γ. One soft mode can dominate that part in a cell.", "known_error": "These weren't themselves checked against measurements. In 356 oxide cells both constants were a median 2% above those of a method in VASP, whose static constant erred by about 25% against measured oxides. That one was 1.6 to 1.8 times too high for five of nine films with much La or Zr, and only 0.4 to 0.6 of the four highest measured constants, those of Nb₂O₅, SrTa₂O₆, LaLuO₃ and a bismuth borate.", "electronic_dielectric_constant": 4.29, "static_dielectric_constant": 18.9, "mean_born_charges_e": {"La": 4.47, "O": -2.17, "Te": 3.84}}, "run_times": ["r²SCAN+rVV10 relaxation, perturbation theory with a field and Allen–Feldman sums in our DFT code (97 atoms): 783 s on 16 vCPUs (AMD EPYC)."]}